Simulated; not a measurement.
{"formula": "AgNbWO6", "space_group": "P-31c", "property": "large polarons", "method": {"name": "r²SCAN, by Fröhlich's model and Feynman's solution of it, from the band masses, the Born charges and the vibrations at Γ", "program": "dft", "known_error": "In our tests on six simple semiconductors and halides, the electrons' coupling lay within 20% of the value that follows from measurements in five (listed by Devreese, arXiv:cond-mat/0004497) and was half of it in CuCl (whose measured phonon we took from memory), and holes, edges of d or f bands and compounds of Pb, Bi or Po weren't tested."}, "notes": ["Spin–orbit coupling is left out. Where an edge is made of the levels of W, other than s levels, it can change that carrier's mass severalfold, and the other values change with the mass.", "Masses are in electron masses, at the polar phonons' energy from each band edge, and α is the Fröhlich coupling. The model leaves out short-range forces, which can trap a carrier whatever its α.", "Here k is in the reciprocal vectors of the cell that is given.", "The remaining notes are on the crystal's structure and ground state.", "r²SCAN puts Cu's and Ag's filled d levels too high, so such a compound's gap is typically 0.8 to 1.5 eV too narrow, and can close.", "With spin–orbit coupling a gap in r²SCAN is usually too narrow, so it needn't be nearer the real one than the gap without."], "caution": "Some of these results are doubtful; see the notes after them.", "values": {"electron_frohlich_coupling": null, "electron_polaron_binding_meV": null, "electron_polaron_mass_m_e": null, "hole_frohlich_coupling": null, "hole_polaron_binding_meV": null, "hole_polaron_mass_m_e": null, "mean_longitudinal_polar_phonon_meV": null}, "structure": {"cell": {"a": 5.236, "c": 9.983}, "sites": [["Ag", "2b", 0, 0, 0], ["Nb", "2c", "1/3", "2/3", 0.25], ["W", "2d", "2/3", "1/3", 0.25], ["O", "12i", 0.0094, 0.3857, 0.6424]], "relaxed_in": "r²SCAN", "starting_structure": "a calculated one from the Alexandria database"}, "ground_state": {"method": "r²SCAN", "program": "dft", "energy_above_hull_meV_per_atom": 64, "magnetic_order": "none"}, "notes_on_the_results": {"notes": ["A vibration at Γ is imaginary, at 117i cm⁻¹, so the crystal would distort. That vibration's kinetic energy is 55% Nb and 45% W.", "ε∞ is 5.78. What follows is for the undistorted crystal, and leaves out any vibration that stays imaginary with the long wave's own field. By the others, 1/ε∞ − 1/ε₀, as a mean over directions, is 0.132. The longitudinal polar modes that screen most lie between 42 and 87 meV. Of all this, only ε∞ counts as a value.", "Electrons, at a point near k = (0.65, −0.32, 0.49): the conductivity mass is 2.1, and α uses ⟨√m⟩² = 2.4. Summed over the polar modes, α is 2.97, and with a mean phonon of 67 meV the length √(ħ/2mω) is 4.9 Å. The polaron is bound by 207 meV, and its mass is 5.3. With the band's anisotropy, the coupling is taken to add to the polaron's mass as α = 3.94 would in a round band. By direction and band, the masses run from about 1.5 to 9.6 or more, so one mass stands for them only roughly. So heavy a carrier, with so short a length, may really be a small polaron, which this model doesn't describe. Another valley at Γ, 0.10 eV further from the gap, is left out. None of these numbers for the electrons counts as a value, since the crystal would distort.", "Holes, at M: the conductivity mass is 1.1, and α uses ⟨√m⟩² = 1.3. Summed over the polar modes, α is 2.10, and with a mean phonon of 71 meV the length √(ħ/2mω) is 6.5 Å. The polaron is bound by 154 meV, and its mass is 1.8. With the band's anisotropy, the coupling is taken to add to the polaron's mass as α = 2.45 would in a round band. By direction and band, the masses run from about 0.67 to 3.6 or more, so one mass stands for them only roughly. None of these numbers for the holes counts as a value, since the crystal would distort."]}, "run_times": {"this_property": ["r²SCAN DFPT Γ-point phonons, permittivity and Born charges with their ground state (18 atoms, 75 k-points, further k-points of its own for the field's response): 79 s on 16 vCPUs (Intel Xeon).", "r²SCAN single point with band energies, 2 runs (18 atoms, 48 k-points): 13 s (bands at 98 k-points) and 27 s (bands at 196 k-points) on 16 vCPUs (Intel Xeon).", "r²SCAN single point with band energies, 4 runs (18 atoms, 48 k-points): from 10 s (bands at 3 k-points) to 20 s (bands at 15 k-points) on 4 vCPUs (Intel Xeon), summing to 64 s.", "Together these used 36 vCPU-minutes."]}}